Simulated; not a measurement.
{"formula": "K2YPuTe4", "space_group": "P2/m", "property": "Bader charges", "method": {"name": "r²SCAN+rVV10, with Bader's analysis of the density", "program": "our DFT code", "known_error": "In our tests on over 100 crystals, our DFT code's and VASP's mean charges of an element differed by 0.01 e in the median, and by about 0.3 e at most, in perchlorates, where our DFT code's match a calculation with all the electrons."}, "notes": ["A Bader charge is not an oxidation state: in a salt it's usually smaller, and in an alloy it also counts how the atoms share the space.", "Our own script averages the atoms' charges, and gives any maximum of the density on a bond between two like atoms of a non-metal or metalloid to those atoms.", "The values leave out spin–orbit coupling.", "The remaining notes are on the crystal's structure and ground state.", "A partly filled 5f shell has several states in r²SCAN, and a calculation can end in one that is up to 0.1 eV per atom above the lowest, with another gap and another ranking of the magnetic orders.", "With moments on an open 5f shell, the gap in r²SCAN+rVV10 was typically one to two thirds of HSE06's in our tests, both without spin–orbit coupling, which may narrow them.", "r²SCAN+rVV10 can choose the wrong magnetic order, or give one to a crystal that really has none."], "caution": "The crystal's structure or ground state is in some doubt; see the notes after the results.", "values": {"mean_charges_e": {"K": 0.79, "Y": 1.89, "Pu": 1.62, "Te": -1.27}, "mean_basin_volumes_Å3": {"K": 22.3, "Y": 16.8, "Pu": 23.4, "Te": 50.4}}, "structure": {"cell": {"a": 7.811, "b": 4.544, "c": 8.479, "beta": 108.03}, "sites": [["K", "1a", 0, 0, 0], ["K", "1e", 0.5, 0.5, 0], ["Y", "1f", 0, 0.5, 0.5], ["Pu", "1g", 0.5, 0, 0.5], ["Te", "2m", 0.2333, 0, 0.7124], ["Te", "2n", 0.2577, 0.5, 0.2863]], "relaxed_in": "r²SCAN+rVV10", "starting_structure": "a calculated one from the Alexandria database"}, "ground_state": {"method": "r²SCAN+rVV10", "program": "our DFT code", "energy_above_hull_meV_per_atom": 0, "magnetic_order": "antiferromagnetic"}, "notes_on_the_results": {"notes": ["The remaining notes are on the crystal's structure and ground state.", "The ground state's moments on plutonium are the spins alone, without the orbital moments that spin–orbit coupling brings. The real moments on plutonium, and their order, may be quite different, or they may vanish."]}, "run_times": {"this_property": ["Our DFT code, r²SCAN+rVV10 single point with Bader charges (16 atoms, 64 k-points, spin-polarised): 1.8 min on 16 vCPUs (Intel Xeon)."]}}